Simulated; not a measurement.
{"formula": "KCaI2Br", "space_group": "P2_1/m", "property": "spin–orbit splittings at the band edges", "method": {"name": "r²SCAN with spin–orbit coupling", "program": "dft", "known_error": "In our tests on 11 semiconductors with no atom heavier than tellurium, r²SCAN's split-off energies were typically 5% under the measured ones (in Carrier and Wei, arXiv:cond-mat/0403409), while its gaps are usually too narrow, and its spin splittings have had only one test against measurement (Sakano et al., arXiv:1205.3005)."}, "notes": ["The bands, and so the gap, were made self-consistent with spin–orbit coupling, with no atom moved.", "The crystal has an inversion, which with time reversal keeps every level twofold, so no band's spins are split.", "The remaining notes are on the crystal's structure and ground state.", "The gap of a halide in r²SCAN+rVV10 is typically 25 to 35% too narrow, by our tests.", "With spin–orbit coupling a gap in r²SCAN+rVV10 is usually too narrow, so it needn't be nearer the real one than the gap without."], "values": {"r²SCAN_gap_without_the_coupling_eV": 4.14, "r²SCAN_gap_with_the_coupling_eV": 3.99, "valence_top_at": "Γ", "conduction_bottom_at": "Γ", "valence_spin_splitting_meV": 0, "valence_spin_splitting_coefficient_α_eV_Å": 0, "conduction_spin_splitting_meV": 0, "conduction_spin_splitting_coefficient_α_eV_Å": 0}, "structure": {"cell": {"a": 9.068, "b": 4.608, "c": 9.467, "beta": 98.96}, "sites": [["K", "2e", 0.1979, 0.25, 0.3786], ["Ca", "2e", 0.3334, 0.25, 0.8366], ["I", "2e", 0.5982, 0.25, 0.3664], ["I", "2e", 0.6912, 0.25, 0.9369], ["Br", "2e", 0.0434, 0.25, 0.6945]], "relaxed_in": "r²SCAN+rVV10", "starting_structure": "a calculated one from the Alexandria database"}, "ground_state": {"method": "r²SCAN+rVV10", "program": "dft", "energy_above_hull_meV_per_atom": 43, "magnetic_order": "none"}, "notes_on_the_results": {"notes": ["Without the coupling, neither edge is a threefold level that lies clear of the other bands, so no split-off energy is given."]}, "run_times": {"this_property": ["r²SCAN single point, 2 runs (10 atoms): 11 s (24 k-points) and 29 s (96 k-points) on 4 vCPUs (Intel Xeon).", "r²SCAN single point with band energies (10 atoms, 24 k-points, bands at 72 k-points): 14 s on 16 vCPUs (Intel Xeon).", "r²SCAN single point with band energies, 3 runs (10 atoms, 24 k-points): from 9 s (bands at 10 k-points) to 25 s (bands at 32 k-points) on 4 vCPUs (Intel Xeon), summing to 47 s.", "r²SCAN+SOC single point with band energies (10 atoms, 24 k-points, with a search for the band edges over many further k-points): 21 s on 16 vCPUs (Intel Xeon).", "Together these used 15 vCPU-minutes."]}}